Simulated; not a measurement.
{"material": "amorphous SiO₂/largely crystalline HfO₂ with an oxide layer of 75% La and 25% Ga", "family": "dipole layers between amorphous silica and largely crystalline hafnia", "design": {"dopant": "La", "codopant": "Ga", "share": 25}, "added_cations_1e14_per_cm2": {"Ga": 1.81, "La": 5.44}, "method": "Learned potentials made this structure. NEP89 quenched the two films, and PET-MAD relaxed them, and then, with every mass set to 25 u, melted the middle of the stack at 5000 K, held it at 3200 K for 4.5 ps, cooled it to 1400 K in 9 ps and then to 100 K, and relaxed it. r²SCAN at 500 eV (PAW, Γ point, dipole correction) then relaxed it for up to 12 steps, towards 0.12 eV/Å. Atoms tagged 0 stayed where the potentials put them, and those tagged 2 moved as one body. The undoped stacks' and crystalline oxides' values were calculated beforehand in the DFT code, with the same PAW files. A threshold shift is the vacuum step of a blank, which is the same stack with a layer of HfO₂, less this stack's.", "check_against_measurements": "This method missed its check: for six elements, differences between mean shifts were 0.32 V off, where 0.25 was allowed and predicting no change gives 0.44. That supports a large change's direction, and not its size. The other quantities are unchecked. No measured shift was compared for Ga.", "limits": "There is no silicon channel, gate metal or fixed charge, and the layer was put at the interface by hand. The potentials have no explicit long-range electrostatics. PET-MAD's energies favour large dipoles more than r²SCAN's do, so it probably exaggerates differences between layers. The slab's free faces can set its gap. The melt's height is fixed by an assumed volume for each oxide, which the added thickness mostly repeats.", "note": "This is one small glass. Its step scatters from glass to glass by 0.6 to 1.2 V, depending on the layer, so only the mean of many is a prediction. A state's shares are as the DFT code divides it among the atoms, and another division would give other shares.", "zero_of_the_shifts": "The blank only adds HfO₂ to HfO₂, which should shift nothing, yet its vacuum step lies 0.26 ± 0.05 V from that of the stack with no layer, for an unknown cause. So the zero of these shifts is unsure by about that much, and those from the blank were mostly more negative than the measured ones.", "threshold_shift_of_all_cells_V": {"mean": -0.557, "standard_error": 0.062, "cells": 128, "mean_from_the_stack_with_no_layer": -0.292}, "r2SCAN": {"vacuum_step_hafnia_less_silica_eV": -1.219, "slab_gap_eV": 4.284, "highest_filled_state_shares": {"O": 0.94, "Si": 0.01, "Hf": 0.01, "Ga": 0.01, "La": 0.03}, "lowest_empty_state_shares": {"O": 0.47, "Si": 0.03, "Hf": 0.07, "Ga": 0.07, "La": 0.36}, "threshold_shift_V": -0.119, "largest_force_left_eV_per_angstrom": 0.149, "dopants": {"Ga": {"effective_coordination_number": 3.86, "oxygen_bond_angstrom": 1.849, "share_of_its_oxygens_on_Si": 0.5, "share_of_its_oxygens_on_Hf": 0.25}, "La": {"effective_coordination_number": 5.27, "oxygen_bond_angstrom": 2.429, "share_of_its_oxygens_on_Si": 0.37, "share_of_its_oxygens_on_Hf": 0.59}}, "Si_O_Si_bridges": 42, "oxygens_on_one_Si": 12, "O_O_bonds": 0}, "structure_from_the_learned_potentials": {"cell_angstrom": [10.5, 10.5, 30.0], "elements": "O Si O O O O Si O O O Si O O O Si O O Si O Si O Si O O O Si O Si Si O Si Si O O O O Si O O O O O Si O O O O O Si Si Si Si O O O O O O O O Si O O Si Si Si O O Si O Si O Hf O O O Hf Hf Hf O O O Hf Hf O O O Hf Hf O O Hf O O O O Hf O O Hf Hf Hf O O O O O O Hf O Hf O O O O O Hf O Hf Hf O Hf O Hf O O O O O O Hf O Hf O O O O O Hf Hf O O O O Ga O La La O O La O O La La O O Ga O O O La O O", "tags": "10101111011001011011101010001011110111000010000100101010010000010110110022222221112212211212111112211222112221112121212121212121221122121211121111111111111111111111", "positions_angstrom": [[6.267, 2.104, 14.133], [9.276, 6.598, 9.163], [1.24, 9.884, 10.264], [2.996, 5.014, 5.446], [0.567, 5.146, 11.387], [8.751, 8.959, 13.484], [10.046, 6.357, 11.704], [0.439, 10.112, 12.694], [1.563, 6.036, 7.177], [8.809, 6.252, 10.661], [1.14, 9.056, 11.654], [9.256, 2.443, 7.73], [2.486, 1.594, 9.17], [8.02, 0.938, 16.13], [8.118, 1.306, 7.619], [8.512, 0.21, 11.45], [3.791, 4.879, 12.53], [5.619, 5.34, 8.717], [3.175, 0.528, 11.502], [2.595, 0.252, 10.04], [9.514, 6.253, 13.225], [3.418, 9.474, 7.7], [4.525, 2.388, 12.336], [8.483, 7.932, 8.644], [9.36, 1.09, 13.915], [4.455, 5.193, 6.149], [5.246, 6.572, 5.786], [1.819, 4.564, 6.513], [9.536, 1.098, 15.605], [4.248, 5.209, 7.806], [4.685, 0.793, 12.072], [0.836, 3.623, 10.653], [2.29, 2.871, 13.71], [8.196, 3.735, 14.175], [0.328, 7.123, 9.109], [5.295, 7.041, 12.427], [9.311, 10.364, 12.84], [2.389, 3.379, 11.044], [0.644, 3.569, 9.017], [4.739, 2.2, 7.863], [10.146, 8.079, 6.735], [4.772, 8.794, 7.124], [9.195, 7.559, 14.264], [6.522, 4.073, 8.198], [7.016, 1.912, 6.585], [3.622, 9.763, 9.302], [6.17, 6.789, 8.244], [7.424, 2.53, 11.692], [5.922, 2.996, 7.107], [5.887, 7.631, 6.871], [7.358, 1.189, 10.742], [8.675, 8.676, 7.219], [4.761, 10.154, 13.248], [8.685, 10.321, 7.268], [10.397, 2.7, 11.538], [0.257, 4.085, 6.41], [2.465, 3.141, 7.034], [0.15, 7.823, 11.555], [2.119, 8.528, 7.553], [7.323, 1.287, 9.034], [10.026, 3.853, 7.864], [3.101, 0.407, 6.967], [5.366, 3.873, 5.847], [5.2, 5.477, 11.962], [0.922, 7.451, 7.616], [7.019, 3.196, 13.173], [6.32, 4.616, 12.746], [9.201, 5.213, 8.264], [3.202, 3.351, 12.457], [5.372, 5.333, 10.324], [3.167, 1.871, 7.715], [7.318, 8.254, 6.381], [9.709, 2.49, 23.025], [8.354, 9.493, 24.485], [3.104, 5.989, 24.495], [8.354, 5.989, 24.486], [9.722, 5.988, 23.018], [7.053, 4.237, 24.124], [9.722, 9.49, 23.016], [9.518, 5.91, 20.829], [9.504, 2.514, 20.927], [6.964, 5.979, 20.616], [1.807, 7.739, 24.125], [7.059, 7.74, 24.116], [1.793, 9.402, 20.072], [8.296, 0.753, 22.535], [5.904, 2.491, 24.553], [0.255, 2.519, 19.251], [8.257, 7.626, 20.421], [3.046, 4.232, 22.544], [6.634, 0.484, 19.331], [1.8, 0.741, 24.132], [4.23, 4.259, 18.902], [9.446, 0.974, 18.844], [4.208, 5.988, 20.871], [5.842, 2.522, 17.155], [5.297, 9.548, 18.89], [0.652, 2.49, 24.554], [5.575, 4.237, 22.74], [5.86, 1.128, 15.843], [2.829, 4.288, 20.346], [4.47, 5.99, 23.022], [0.326, 4.237, 22.742], [5.914, 5.995, 24.545], [4.197, 2.504, 20.845], [4.173, 0.845, 18.842], [3.058, 7.742, 22.54], [5.574, 0.744, 22.74], [4.458, 2.491, 23.031], [1.571, 1.135, 18.554], [5.54, 2.486, 19.222], [1.479, 4.091, 18.585], [5.915, 9.488, 24.546], [1.585, 4.931, 15.352], [5.585, 7.741, 22.728], [6.76, 4.234, 18.868], [7.053, 0.742, 24.124], [0.191, 10.482, 15.983], [4.469, 9.491, 23.024], [2.799, 0.782, 20.291], [3.096, 2.492, 24.513], [2.937, 7.752, 20.398], [8.297, 4.23, 22.536], [8.084, 4.248, 20.452], [0.663, 5.993, 24.549], [4.27, 9.507, 20.821], [3.103, 9.492, 24.496], [9.478, 7.587, 18.87], [0.326, 0.744, 22.741], [3.045, 0.753, 22.546], [5.541, 5.991, 19.138], [5.642, 9.764, 16.861], [1.801, 4.237, 24.131], [8.346, 2.491, 24.504], [1.72, 6.105, 20.23], [0.337, 7.74, 22.732], [9.375, 4.104, 18.875], [8.309, 7.742, 22.531], [8.242, 0.852, 20.428], [0.134, 5.889, 18.825], [9.834, 5.57, 16.888], [0.662, 9.487, 24.548], [6.082, 6.061, 17.174], [1.682, 2.54, 20.694], [4.17, 8.319, 12.995], [6.668, 8.102, 19.287], [2.355, 3.098, 16.364], [10.444, 3.642, 13.674], [0.137, 7.777, 14.986], [4.159, 7.7, 18.79], [2.369, 10.139, 14.661], [10.329, 2.528, 15.906], [2.491, 8.588, 12.36], [0.251, 9.518, 18.224], [7.895, 4.461, 16.658], [6.977, 2.532, 20.684], [1.293, 7.199, 17.663], [0.791, 6.413, 16.053], [5.89, 0.537, 11.032], [9.089, 9.502, 20.846], [7.96, 7.072, 15.151], [5.843, 7.734, 15.741], [3.733, 1.164, 15.643], [3.744, 8.252, 14.794]]}, "structure_after_r2SCAN": {"cell_angstrom": [10.5, 10.5, 30.0], "elements": "O Si O O O O Si O O O Si O O O Si O O Si O Si O Si O O O Si O Si Si O Si Si O O O O Si O O O O O Si O O O O O Si Si Si Si O O O O O O O O Si O O Si Si Si O O Si O Si O Hf O O O Hf Hf Hf O O O Hf Hf O O O Hf Hf O O Hf O O O O Hf O O Hf Hf Hf O O O O O O Hf O Hf O O O O O Hf O Hf Hf O Hf O Hf O O O O O O Hf O Hf O O O O O Hf Hf O O O O Ga O La La O O La O O La La O O Ga O O O La O O", "tags": "10101111011001011011101010001011110111000010000100101010010000010110110022222221112212211212111112211222112221112121212121212121221122121211121111111111111111111111", "positions_angstrom": [[6.271, 2.056, 13.741], [9.276, 6.598, 9.163], [1.171, 9.971, 10.15], [2.996, 5.014, 5.446], [0.626, 5.296, 11.317], [8.771, 8.987, 13.451], [10.028, 6.418, 11.678], [0.434, 10.148, 12.592], [1.563, 6.036, 7.177], [8.786, 6.221, 10.652], [1.05, 9.081, 11.495], [9.256, 2.443, 7.73], [2.486, 1.594, 9.17], [7.705, 0.675, 15.752], [8.118, 1.306, 7.619], [8.492, 0.214, 11.376], [3.778, 4.95, 12.467], [5.619, 5.34, 8.717], [3.168, 0.491, 11.505], [2.586, 0.256, 10.029], [9.6, 6.323, 13.233], [3.418, 9.474, 7.7], [4.476, 2.461, 12.136], [8.483, 7.932, 8.644], [9.271, 1.164, 13.756], [4.455, 5.193, 6.149], [5.246, 6.572, 5.786], [1.819, 4.564, 6.513], [9.24, 1.035, 15.438], [4.248, 5.209, 7.806], [4.684, 0.852, 12.043], [0.82, 3.743, 10.65], [2.296, 2.967, 13.558], [8.224, 3.741, 13.936], [0.328, 7.123, 9.109], [5.236, 7.105, 12.492], [9.295, 10.387, 12.759], [2.394, 3.491, 10.904], [0.644, 3.569, 9.017], [4.739, 2.2, 7.863], [10.146, 8.079, 6.735], [4.772, 8.794, 7.124], [9.255, 7.622, 14.265], [6.522, 4.073, 8.198], [7.016, 1.912, 6.585], [3.622, 9.763, 9.302], [6.17, 6.789, 8.244], [7.447, 2.636, 11.447], [5.922, 2.996, 7.107], [5.887, 7.631, 6.871], [7.346, 1.198, 10.686], [8.675, 8.676, 7.219], [4.804, 10.188, 13.219], [8.685, 10.321, 7.268], [10.414, 2.892, 11.634], [0.257, 4.085, 6.41], [2.465, 3.141, 7.034], [-0.057, 7.947, 11.455], [2.119, 8.528, 7.553], [7.323, 1.287, 9.034], [10.026, 3.853, 7.864], [3.101, 0.407, 6.967], [5.366, 3.873, 5.847], [5.179, 5.556, 11.928], [0.922, 7.451, 7.616], [7.053, 3.231, 12.929], [6.309, 4.678, 12.676], [9.201, 5.213, 8.264], [3.187, 3.435, 12.303], [5.35, 5.406, 10.308], [3.167, 1.871, 7.715], [7.318, 8.254, 6.381], [9.542, 2.262, 22.337], [8.187, 9.266, 23.798], [2.937, 5.762, 23.808], [8.187, 5.762, 23.799], [9.555, 5.761, 22.331], [6.886, 4.009, 23.437], [9.555, 9.263, 22.329], [9.355, 5.7, 20.192], [9.375, 2.305, 20.182], [6.801, 5.753, 19.992], [1.64, 7.512, 23.438], [6.892, 7.512, 23.429], [1.557, 9.162, 19.582], [8.129, 0.526, 21.847], [5.737, 2.264, 23.866], [0.098, 2.27, 18.359], [8.061, 7.376, 19.738], [2.879, 4.004, 21.856], [6.448, 0.255, 18.731], [1.632, 0.514, 23.445], [4.061, 4.02, 18.239], [9.205, 0.77, 18.14], [4.045, 5.771, 20.171], [5.52, 2.37, 16.568], [5.104, 9.323, 18.288], [0.485, 2.262, 23.867], [5.408, 4.01, 22.053], [5.689, 0.902, 15.303], [2.643, 3.997, 19.718], [4.303, 5.762, 22.335], [0.159, 4.01, 22.054], [5.747, 5.767, 23.857], [4.036, 2.308, 20.198], [3.988, 0.625, 18.232], [2.891, 7.514, 21.853], [5.407, 0.516, 22.053], [4.29, 2.264, 22.344], [1.364, 0.74, 17.951], [5.398, 2.225, 18.637], [1.4, 3.902, 17.944], [5.748, 9.261, 23.859], [2.118, 5.173, 15.072], [5.418, 7.514, 22.041], [6.602, 4.019, 18.256], [6.886, 0.515, 23.436], [-0.109, 10.41, 15.693], [4.302, 9.264, 22.337], [2.57, 0.512, 19.642], [2.928, 2.265, 23.826], [2.681, 7.481, 19.639], [8.13, 4.003, 21.849], [7.943, 4.017, 19.793], [0.496, 5.766, 23.862], [4.072, 9.242, 20.144], [2.936, 9.265, 23.809], [9.2, 7.184, 18.137], [0.159, 0.516, 22.054], [2.878, 0.526, 21.858], [5.367, 5.792, 18.53], [5.41, 9.562, 16.284], [1.634, 4.009, 23.444], [8.179, 2.264, 23.816], [1.523, 5.77, 19.793], [0.169, 7.513, 22.044], [9.238, 3.986, 18.222], [8.142, 7.514, 21.844], [8.092, 0.656, 19.761], [0.048, 5.631, 18.322], [10.119, 5.388, 16.221], [0.495, 9.26, 23.86], [5.708, 5.708, 16.483], [1.492, 2.286, 19.938], [3.991, 8.422, 12.828], [6.488, 7.831, 18.577], [3.218, 3.425, 16.007], [10.577, 3.733, 13.81], [0.214, 7.892, 14.97], [4.014, 7.474, 18.108], [2.093, 10.159, 14.663], [9.863, 2.457, 15.982], [2.425, 8.452, 11.972], [-0.061, 9.238, 17.777], [7.931, 4.557, 16.174], [6.833, 2.309, 20.067], [1.345, 7.125, 17.543], [1.108, 6.467, 15.776], [5.884, 0.563, 11.01], [8.931, 9.259, 20.082], [8.016, 7.099, 15.137], [5.666, 7.518, 15.225], [3.581, 1.183, 15.234], [3.432, 8.252, 14.57]]}, "run_times": ["melt and quench of 2 cells with the learned potential PET-MAD, 64 runs (164 atoms): 2,234 to 7,259 s each on 4 vCPUs (AMD EPYC, Intel Xeon).", "r²SCAN relaxation, 128 runs (164 atoms): 120 to 1,363 s each on 16 vCPUs (AMD EPYC, Intel Xeon).", "HSE06 single point, 4 runs (164 atoms): 431 to 812 s each on 16 vCPUs (AMD EPYC, Intel Xeon)."]}